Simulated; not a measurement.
{"material": "amorphous Si₁O₁.₄₅N₀.₃₆ on InGaSb₂", "family": "amorphous insulators on silicon, germanium and other cubic channels", "design": {"channel": "InGaSb2", "host": "Si", "guest": "Si", "share": 0.1, "nitrogen": 0.2}, "what": "one periodic stack of amorphous Si₁O₁.₄₅N₀.₃₆ and InGaSb₂(001), with two interfaces", "formula": "Ga24In24N28O108Sb40Si69", "method": "A stack is periodic, with two abrupt interfaces on InGaSb₂(001), and has no native oxide, interlayer, hydrogen or fixed charge. Both of the channel's faces end in Ga and In. The insulator has just enough extra anions to take the electrons of the faces' cut bonds. The channel is an unstrained, ordered cell of eight atoms, and not a random alloy. The insulator was melted and quenched between the faces by the learned potential PET-MAD, with every mass set to 25 u, under restraints that keep the channel whole, its back bonds free of anions, the anions apart and the film unpolarised. Then r²SCAN relaxed it for up to about eight steps at one k-point, with the channel's inner planes held, and lined up the two sides by the potentials at their atoms. The insulator's edges are medians over 6 cells of the glass alone, which PET-MAD quenched and r²SCAN relaxed. They are from PBE0 with 1/ε∞ of exact exchange, in one snapshot of PET-MAD's zero-point and 300 K vibrations. The channel's edges are HSE06's at r²SCAN's lattice, with the valence edge raised as spin–orbit coupling raises r²SCAN's. The code is our DFT code, but for the channel's lattice and spin–orbit shift and the glass's ε∞, which are VASP's.", "check_against_measurements": {"summary": "This method failed its check, against internal photoemission from one group on 12 channels and photoemission from seven groups on silicon. Between channels, a change in the insulator's conduction edge over the channel's valence edge was 0.68 eV off (root mean square), where 0.5 was allowed and predicting no change gives 0.70. A change of insulator was 0.69 eV off for electrons, against 0.64, and 0.87 for holes, against 0.92. Without silica, both were about twice as far off as predicting no change. Against internal photoemission, the conduction edges of insulators other than silica lay 0.5 eV too low on silicon, on average, and 0.5 eV too high on germanium. Barriers for holes were 0.7 eV too high on average, and Al₂O₃'s and HfO₂'s on silicon 0.9 to 2.3 eV too high. Nine of the alloy channels weren't compared, SiGe among them. The channel's gap, which the barrier for electrons subtracts, is unchecked, as are the density, the permittivity and the bonds.", "properties": {}}, "caveats": ["The potential feels no long-range field, and it sets where the ions near the interface end up, and so the interface's dipole. Melting eight pairs again in r²SCAN moved their mean barriers by up to 0.7 eV, and the standard errors leave that out.", "A stack has a gap if r²SCAN gives it over 0.3 eV at its one k-point. The others are averaged in, and the mean is unsound if they are the majority.", "By our own rule, a cell is partly crystallised if its cations' strongest Bragg peak is over half a perfect crystal's. Glassy ones have 0.15 to 0.4 of it, and some lie between.", "The hybrid's gaps of these glasses can miss those of real films by about 2 eV either way. Silica's is 9.9 eV against a measured 8.9 (Afanas'ev and Stesmans, 2000)."], "caution": "Some of these results are doubtful; see the notes after them.", "this_stack": {"electron_barrier_ev": 4.072, "hole_barrier_ev": 3.206, "r2scan_gap_at_one_k_point_ev": 0.982}, "mean_of_all_stacks": {"electron_barrier_ev": 3.943, "hole_barrier_ev": 3.332, "percent_with_a_gap": 50.0}, "partly_crystallised": false, "strongest_bragg_peak_of_the_cations": 0.143, "mean_atom_of_the_channel_faces": {"bonds_to_insulator_anions": 1.938, "bonds_to_insulator_cations": 0.188, "bonds_along_the_face": 0.0, "share_with_under_four_bonds": 0.25}, "largest_force_left_ev_angstrom": 0.045, "quench_ps": 13.8, "structure_from_learned_potential": {"lattice_angstrom": [[12.697, 0.0, 0.0], [0.0, 12.697, 0.0], [0.0, 0.0, 35.776]], "sites_fractional": [["Ga", 0.9802, 0.9655, 0.4475], ["In", 0.2853, 0.2766, 0.4438], ["Ga", 0.0036, 0.4769, 0.4507], ["In", 0.284, 0.7936, 0.4437], ["Ga", 0.5387, 0.0415, 0.4345], ["In", 0.7036, 0.2491, 0.4533], ["Ga", 0.4956, 0.4903, 0.4295], ["In", 0.7789, 0.7869, 0.4326], ["Sb", 0.1205, 0.3717, 0.4016], ["Sb", 0.385, 0.1318, 0.3957], ["Sb", 0.1111, 0.8662, 0.4001], ["Sb", 0.378, 0.6349, 0.3974], ["Sb", 0.6215, 0.3657, 0.3934], ["Sb", 0.8778, 0.1309, 0.4105], ["Sb", 0.6177, 0.8847, 0.3926], ["Sb", 0.8871, 0.6129, 0.4027], ["Ga", 0.9968, 0.2401, 0.3594], ["In", 0.2454, 0.9982, 0.3553], ["Ga", 0.9961, 0.7389, 0.3554], ["In", 0.2459, 0.5002, 0.3552], ["Ga", 0.4989, 0.2491, 0.3515], ["In", 0.7626, 0.015, 0.3563], ["Ga", 0.5021, 0.7509, 0.3534], ["In", 0.7533, 0.5033, 0.3542], ["Sb", 0.1164, 0.125, 0.3105], ["Sb", 0.3836, 0.375, 0.3105], ["Sb", 0.1164, 0.625, 0.3105], ["Sb", 0.3836, 0.875, 0.3105], ["Sb", 0.6164, 0.125, 0.3105], ["Sb", 0.8836, 0.375, 0.3105], ["Sb", 0.6164, 0.625, 0.3105], ["Sb", 0.8836, 0.875, 0.3105], ["Ga", 0.0, 0.0, 0.2662], ["In", 0.25, 0.25, 0.2662], ["Ga", 0.0, 0.5, 0.2662], ["In", 0.25, 0.75, 0.2662], ["Ga", 0.5, 0.0, 0.2662], ["In", 0.75, 0.25, 0.2662], ["Ga", 0.5, 0.5, 0.2662], ["In", 0.75, 0.75, 0.2662], ["Sb", 0.1164, 0.375, 0.2218], ["Sb", 0.3836, 0.125, 0.2218], ["Sb", 0.1164, 0.875, 0.2218], ["Sb", 0.3836, 0.625, 0.2218], ["Sb", 0.6164, 0.375, 0.2218], ["Sb", 0.8836, 0.125, 0.2218], ["Sb", 0.6164, 0.875, 0.2218], ["Sb", 0.8836, 0.625, 0.2218], ["Ga", 0.0, 0.25, 0.1775], ["In", 0.25, 0.0, 0.1775], ["Ga", 0.0, 0.75, 0.1775], ["In", 0.25, 0.5, 0.1775], ["Ga", 0.5, 0.25, 0.1775], ["In", 0.75, 0.0, 0.1775], ["Ga", 0.5, 0.75, 0.1775], ["In", 0.75, 0.5, 0.1775], ["Sb", 0.1164, 0.125, 0.1331], ["Sb", 0.3836, 0.375, 0.1331], ["Sb", 0.1164, 0.625, 0.1331], ["Sb", 0.3836, 0.875, 0.1331], ["Sb", 0.6164, 0.125, 0.1331], ["Sb", 0.8836, 0.375, 0.1331], ["Sb", 0.6164, 0.625, 0.1331], ["Sb", 0.8836, 0.875, 0.1331], ["Ga", 0.9872, 0.0095, 0.0893], ["In", 0.2434, 0.2553, 0.0922], ["Ga", 0.0033, 0.4971, 0.0905], ["In", 0.261, 0.7409, 0.0888], ["Ga", 0.5054, 0.9939, 0.0883], ["In", 0.7442, 0.2578, 0.0908], ["Ga", 0.496, 0.5101, 0.0895], ["In", 0.7476, 0.7565, 0.084], ["Sb", 0.1204, 0.3781, 0.0468], ["Sb", 0.3933, 0.1416, 0.0539], ["Sb", 0.1111, 0.873, 0.0526], ["Sb", 0.4112, 0.6412, 0.042], ["Sb", 0.6376, 0.4052, 0.0475], ["Sb", 0.8698, 0.1431, 0.043], ["Sb", 0.6191, 0.8875, 0.0337], ["Sb", 0.8952, 0.623, 0.0463], ["Ga", 0.99, 0.2753, 0.0018], ["In", 0.2694, 0.9907, 0.0223], ["Ga", 0.0576, 0.7056, 0.0123], ["In", 0.2547, 0.5207, 0.0101], ["Ga", 0.498, 0.2919, 0.0158], ["In", 0.705, 0.0678, 0.9926], ["Ga", 0.5821, 0.7233, 0.9849], ["In", 0.7769, 0.5112, 0.9931], ["O", 0.5166, 0.9592, 0.6078], ["N", 0.3711, 0.8514, 0.6784], ["Si", 0.9426, 0.5162, 0.6529], ["Si", 0.255, 0.7555, 0.9099], ["O", 0.8671, 0.0887, 0.7319], ["Si", 0.5362, 0.8492, 0.7844], ["Si", 0.2661, 0.0447, 0.5698], ["O", 0.3928, 0.1321, 0.9435], ["O", 0.4434, 0.6923, 0.6291], ["Si", 0.2983, 0.1612, 0.9141], ["Si", 0.7334, 0.4122, 0.6669], ["O", 0.6048, 0.952, 0.6732], ["O", 0.4483, 0.8866, 0.8159], ["N", 0.3788, 0.0006, 0.5477], ["O", 0.3658, 0.578, 0.7556], ["N", 0.156, 0.1166, 0.7095], ["N", 0.5361, 0.6938, 0.8538], ["O", 0.3322, 0.7199, 0.9449], ["O", 0.9216, 0.393, 0.9796], ["Si", 0.274, 0.8932, 0.6441], ["O", 0.0324, 0.5434, 0.9379], ["O", 0.103, 0.9909, 0.9663], ["N", 0.8676, 0.4838, 0.8597], ["O", 0.9611, 0.2403, 0.6495], ["O", 0.4089, 0.3722, 0.7791], ["Si", 0.8496, 0.0052, 0.9252], ["Si", 0.9351, 0.9991, 0.7102], ["N", 0.4347, 0.3235, 0.9691], ["Si", 0.8932, 0.4958, 0.8157], ["O", 0.1809, 0.8554, 0.9189], ["O", 0.6638, 0.0962, 0.4455], ["O", 0.0061, 0.1177, 0.5375], ["Si", 0.7863, 0.8772, 0.8053], ["Si", 0.6359, 0.8078, 0.5216], ["O", 0.2272, 0.888, 0.8112], ["O", 0.6432, 0.1157, 0.6272], ["Si", 0.4497, 0.2259, 0.6691], ["O", 0.3095, 0.6095, 0.5809], ["Si", 0.7618, 0.2482, 0.5416], ["O", 0.2257, 0.0574, 0.9138], ["O", 0.3306, 0.7814, 0.7505], ["O", 0.1276, 0.2692, 0.6096], ["O", 0.4454, 0.5269, 0.9546], ["Si", 0.9671, 0.3762, 0.5278], ["Si", 0.5177, 0.3797, 0.8027], ["Si", 0.3516, 0.7175, 0.5989], ["Si", 0.6148, 0.3116, 0.7286], ["Si", 0.3351, 0.8897, 0.8382], ["O", 0.3631, 0.8586, 0.4859], ["Si", 0.8082, 0.5604, 0.8893], ["O", 0.8192, 0.8163, 0.8431], ["O", 0.4087, 0.8024, 0.5724], ["Si", 0.2484, 0.527, 0.5535], ["O", 0.1718, 0.9209, 0.6699], ["Si", 0.6124, 0.59, 0.8373], ["N", 0.5828, 0.6836, 0.5315], ["O", 0.8782, 0.8434, 0.7758], ["O", 0.8329, 0.4961, 0.9312], ["O", 0.6964, 0.8289, 0.7208], ["Si", 0.8179, 0.2006, 0.7457], ["O", 0.8965, 0.0186, 0.9689], ["N", 0.9638, 0.0547, 0.9073], ["O", 0.9851, 0.4157, 0.7985], ["Si", 0.2216, 0.2281, 0.6945], ["O", 0.962, 0.0449, 0.6694], ["Si", 0.369, 0.8869, 0.7268], ["O", 0.7129, 0.6452, 0.588], ["Si", 0.8049, 0.7926, 0.8868], ["O", 0.7421, 0.6927, 0.6621], ["Si", 0.4035, 0.6868, 0.8566], ["Si", 0.4295, 0.9537, 0.505], ["O", 0.5104, 0.2989, 0.8381], ["N", 0.7312, 0.0739, 0.9285], ["O", 0.3236, 0.4286, 0.7132], ["Si", 0.5576, 0.0313, 0.6424], ["O", 0.0783, 0.3201, 0.5403], ["N", 0.8055, 0.4568, 0.7756], ["Si", 0.9341, 0.1235, 0.6365], ["Si", 0.3743, 0.4226, 0.9428], ["Si", 0.1572, 0.5743, 0.9429], ["Si", 0.1575, 0.9811, 0.7097], ["N", 0.6575, 0.2716, 0.5736], ["O", 0.0444, 0.5909, 0.4782], ["Si", 0.3772, 0.3921, 0.5039], ["N", 0.0447, 0.9435, 0.7336], ["O", 0.9044, 0.294, 0.7391], ["O", 0.8842, 0.8811, 0.7061], ["O", 0.1752, 0.5831, 0.7217], ["O", 0.6857, 0.6223, 0.8027], ["N", 0.9408, 0.9392, 0.5396], ["N", 0.1547, 0.6381, 0.9857], ["N", 0.4886, 0.2822, 0.7123], ["O", 0.3278, 0.5042, 0.5182], ["Si", 0.2996, 0.554, 0.718], ["O", 0.2359, 0.407, 0.5713], ["O", 0.5113, 0.7241, 0.7772], ["O", 0.4788, 0.3539, 0.5283], ["Si", 0.6665, 0.5917, 0.5508], ["Si", 0.0939, 0.2579, 0.9215], ["O", 0.8491, 0.8842, 0.9138], ["O", 0.8547, 0.4462, 0.676], ["Si", 0.176, 0.29, 0.568], ["O", 0.3476, 0.6676, 0.8167], ["O", 0.9912, 0.4943, 0.7334], ["O", 0.887, 0.6198, 0.7966], ["N", 0.4999, 0.9097, 0.7419], ["N", 0.3355, 0.7954, 0.8729], ["Si", 0.0584, 0.0038, 0.5266], ["Si", 0.6365, 0.2427, 0.6192], ["O", 0.6188, 0.4756, 0.5566], ["Si", 0.4598, 0.281, 0.8784], ["O", 0.7133, 0.156, 0.8571], ["O", 0.0878, 0.0227, 0.8437], ["O", 0.919, 0.147, 0.8426], ["Si", 0.4906, 0.2115, 0.951], ["O", 0.1415, 0.5931, 0.5425], ["Si", 0.6677, 0.1495, 0.8984], ["O", 0.7882, 0.195, 0.7898], ["Si", 0.8956, 0.0657, 0.5546], ["O", 0.0827, 0.9878, 0.4827], ["O", 0.7952, 0.1251, 0.5342], ["O", 0.1781, 0.653, 0.9068], ["O", 0.7618, 0.8247, 0.5328], ["Si", 0.6072, 0.697, 0.8953], ["Si", 0.6852, 0.7107, 0.7024], ["O", 0.4686, 0.099, 0.6648], ["Si", 0.4229, 0.6361, 0.9326], ["O", 0.3217, 0.2367, 0.665], ["Si", 0.9591, 0.8315, 0.7398], ["O", 0.7362, 0.5826, 0.5106], ["Si", 0.0485, 0.6003, 0.7187], ["O", 0.8761, 0.5801, 0.622], ["O", 0.871, 0.3145, 0.5491], ["N", 0.5371, 0.7032, 0.9353], ["Si", 0.5813, 0.8687, 0.7061], ["O", 0.5718, 0.1766, 0.9842], ["Si", 0.7772, 0.5874, 0.7734], ["Si", 0.6024, 0.356, 0.5399], ["N", 0.5458, 0.9042, 0.5294], ["Si", 0.8878, 0.8292, 0.5196], ["N", 0.6895, 0.3079, 0.5069], ["N", 0.6754, 0.5834, 0.8811], ["O", 0.1358, 0.3145, 0.681], ["O", 0.0884, 0.2001, 0.8809], ["Si", 0.0237, 0.6047, 0.5227], ["N", 0.8821, 0.0813, 0.5999], ["N", 0.2867, 0.2363, 0.7378], ["N", 0.2798, 0.984, 0.7343], ["Si", 0.4307, 0.7233, 0.6726], ["O", 0.3616, 0.199, 0.8768], ["O", 0.3074, 0.0122, 0.8497], ["Si", 0.6355, 0.6394, 0.4888], ["O", 0.0248, 0.4345, 0.6347], ["O", 0.2885, 0.3011, 0.5005], ["O", 0.2823, 0.9936, 0.6135], ["O", 0.2228, 0.2592, 0.9275], ["N", 0.2497, 0.4741, 0.9504], ["O", 0.4104, 0.4056, 0.4593], ["O", 0.5199, 0.279, 0.6355], ["Si", 0.7531, 0.6086, 0.6285], ["O", 0.6582, 0.7647, 0.4757], ["O", 0.6638, 0.409, 0.7047], ["O", 0.2055, 0.102, 0.7913], ["O", 0.8885, 0.8553, 0.4727], ["Si", 0.4665, 0.9159, 0.5693], ["O", 0.8541, 0.6806, 0.8983], ["O", 0.0203, 0.3598, 0.9152], ["O", 0.7256, 0.2999, 0.6455], ["Si", 0.2001, 0.011, 0.823], ["Si", 0.0156, 0.104, 0.8674], ["O", 0.3862, 0.6006, 0.8901], ["O", 0.5409, 0.4919, 0.8222], ["O", 0.5829, 0.5708, 0.458], ["Si", 0.9221, 0.4105, 0.7579], ["O", 0.6966, 0.6502, 0.995], ["O", 0.7412, 0.6321, 0.7324], ["O", 0.9549, 0.3744, 0.4824], ["O", 0.681, 0.8001, 0.8966], ["O", 0.0125, 0.7157, 0.7362], ["O", 0.2421, 0.1745, 0.5651], ["O", 0.0086, 0.6036, 0.6757], ["O", 0.9619, 0.502, 0.5398], ["O", 0.6865, 0.5047, 0.6405], ["O", 0.4557, 0.0444, 0.476], ["O", 0.6597, 0.8634, 0.7959], ["Si", 0.2091, 0.9593, 0.9423], ["Si", 0.9538, 0.4454, 0.9389], ["Si", 0.8051, 0.1233, 0.8256], ["O", 0.7045, 0.2193, 0.7253], ["O", 0.7947, 0.0017, 0.8153], ["N", 0.041, 0.1962, 0.9604], ["Si", 0.3883, 0.689, 0.7745], ["Si", 0.3798, 0.3326, 0.7371], ["N", 0.5581, 0.2192, 0.9076], ["O", 0.3526, 0.6292, 0.687], ["O", 0.304, 0.9418, 0.9705], ["O", 0.2582, 0.7849, 0.6201], ["O", 0.6046, 0.3425, 0.7726], ["Si", 0.0633, 0.3172, 0.6437], ["N", 0.551, 0.7373, 0.6932], ["Si", 0.0097, 0.0695, 0.9527], ["O", 0.4139, 0.3829, 0.9004], ["O", 0.9569, 0.7188, 0.528], ["O", 0.1636, 0.9851, 0.5516], ["Si", 0.2446, 0.1116, 0.7483]]}, "structure_after_r2scan": {"lattice_angstrom": [[12.697, 0.0, 0.0], [0.0, 12.697, 0.0], [0.0, 0.0, 35.776]], "sites_fractional": [["Ga", 0.9754, 0.959, 0.4481], ["In", 0.2765, 0.2732, 0.442], ["Ga", 0.9917, 0.4735, 0.4494], ["In", 0.2804, 0.7967, 0.4422], ["Ga", 0.5346, 0.0457, 0.4342], ["In", 0.711, 0.2494, 0.4505], ["Ga", 0.485, 0.4883, 0.4284], ["In", 0.7731, 0.7825, 0.4324], ["Sb", 0.1155, 0.3722, 0.4013], ["Sb", 0.379, 0.1293, 0.3957], ["Sb", 0.1054, 0.8635, 0.3997], ["Sb", 0.3749, 0.638, 0.3971], ["Sb", 0.6144, 0.366, 0.3931], ["Sb", 0.8818, 0.1298, 0.4109], ["Sb", 0.6138, 0.8846, 0.3938], ["Sb", 0.882, 0.6111, 0.402], ["Ga", 0.9975, 0.2404, 0.3586], ["In", 0.242, 0.9951, 0.3554], ["Ga", 0.9929, 0.7364, 0.3546], ["In", 0.2446, 0.4996, 0.3555], ["Ga", 0.4961, 0.2461, 0.3513], ["In", 0.7598, 0.0156, 0.3578], ["Ga", 0.5023, 0.7504, 0.3533], ["In", 0.7485, 0.5002, 0.3541], ["Sb", 0.1164, 0.125, 0.3105], ["Sb", 0.3836, 0.375, 0.3105], ["Sb", 0.1164, 0.625, 0.3105], ["Sb", 0.3836, 0.875, 0.3105], ["Sb", 0.6164, 0.125, 0.3105], ["Sb", 0.8836, 0.375, 0.3105], ["Sb", 0.6164, 0.625, 0.3105], ["Sb", 0.8836, 0.875, 0.3105], ["Ga", 0.0, 0.0, 0.2662], ["In", 0.25, 0.25, 0.2662], ["Ga", 0.0, 0.5, 0.2662], ["In", 0.25, 0.75, 0.2662], ["Ga", 0.5, 0.0, 0.2662], ["In", 0.75, 0.25, 0.2662], ["Ga", 0.5, 0.5, 0.2662], ["In", 0.75, 0.75, 0.2662], ["Sb", 0.1164, 0.375, 0.2218], ["Sb", 0.3836, 0.125, 0.2218], ["Sb", 0.1164, 0.875, 0.2218], ["Sb", 0.3836, 0.625, 0.2218], ["Sb", 0.6164, 0.375, 0.2218], ["Sb", 0.8836, 0.125, 0.2218], ["Sb", 0.6164, 0.875, 0.2218], ["Sb", 0.8836, 0.625, 0.2218], ["Ga", 0.0, 0.25, 0.1775], ["In", 0.25, 0.0, 0.1775], ["Ga", 0.0, 0.75, 0.1775], ["In", 0.25, 0.5, 0.1775], ["Ga", 0.5, 0.25, 0.1775], ["In", 0.75, 0.0, 0.1775], ["Ga", 0.5, 0.75, 0.1775], ["In", 0.75, 0.5, 0.1775], ["Sb", 0.1164, 0.125, 0.1331], ["Sb", 0.3836, 0.375, 0.1331], ["Sb", 0.1164, 0.625, 0.1331], ["Sb", 0.3836, 0.875, 0.1331], ["Sb", 0.6164, 0.125, 0.1331], ["Sb", 0.8836, 0.375, 0.1331], ["Sb", 0.6164, 0.625, 0.1331], ["Sb", 0.8836, 0.875, 0.1331], ["Ga", 0.9883, 0.007, 0.0886], ["In", 0.2429, 0.2553, 0.0916], ["Ga", 0.0024, 0.4965, 0.0898], ["In", 0.2606, 0.742, 0.0881], ["Ga", 0.5069, 0.9917, 0.088], ["In", 0.745, 0.2569, 0.0898], ["Ga", 0.4977, 0.5088, 0.0885], ["In", 0.7469, 0.7573, 0.0835], ["Sb", 0.1139, 0.3717, 0.0451], ["Sb", 0.3918, 0.1377, 0.0531], ["Sb", 0.1108, 0.8725, 0.0497], ["Sb", 0.4074, 0.6356, 0.0397], ["Sb", 0.6329, 0.3996, 0.0448], ["Sb", 0.8643, 0.1348, 0.0416], ["Sb", 0.6131, 0.8795, 0.0318], ["Sb", 0.8914, 0.6205, 0.0451], ["Ga", 0.9802, 0.2664, 0.0002], ["In", 0.2684, 0.992, 0.0188], ["Ga", 0.0545, 0.7038, 0.0106], ["In", 0.2481, 0.5137, 0.0092], ["Ga", 0.4937, 0.2826, 0.0133], ["In", 0.6987, 0.059, 0.9908], ["Ga", 0.5739, 0.7117, 0.9817], ["In", 0.7708, 0.5081, 0.9919], ["O", 0.5029, 0.9373, 0.6068], ["N", 0.3591, 0.836, 0.6764], ["Si", 0.9299, 0.4999, 0.6503], ["Si", 0.2446, 0.7436, 0.9074], ["O", 0.8547, 0.0737, 0.7275], ["Si", 0.5241, 0.8331, 0.7818], ["Si", 0.2594, 0.0342, 0.5688], ["O", 0.38, 0.1232, 0.942], ["O", 0.4338, 0.6848, 0.6257], ["Si", 0.2847, 0.1512, 0.9128], ["Si", 0.7199, 0.3971, 0.6639], ["O", 0.595, 0.9361, 0.671], ["O", 0.437, 0.8714, 0.8134], ["N", 0.3729, 0.9931, 0.5463], ["O", 0.3549, 0.5637, 0.7514], ["N", 0.1437, 0.1018, 0.7067], ["N", 0.524, 0.6749, 0.8511], ["O", 0.3239, 0.7099, 0.942], ["O", 0.9109, 0.3851, 0.9787], ["Si", 0.2641, 0.88, 0.6422], ["O", 0.0227, 0.5368, 0.9399], ["O", 0.0883, 0.9781, 0.9634], ["N", 0.8655, 0.4759, 0.8574], ["O", 0.9479, 0.225, 0.6488], ["O", 0.3973, 0.359, 0.7752], ["Si", 0.8363, 0.9952, 0.9223], ["Si", 0.922, 0.9827, 0.7061], ["N", 0.4266, 0.3134, 0.9671], ["Si", 0.886, 0.4835, 0.8128], ["O", 0.1715, 0.8447, 0.9159], ["O", 0.6611, 0.1052, 0.4325], ["O", 0.0001, 0.1075, 0.5386], ["Si", 0.7743, 0.8626, 0.8019], ["Si", 0.6282, 0.7977, 0.5205], ["O", 0.2157, 0.8766, 0.8091], ["O", 0.6301, 0.0984, 0.6235], ["Si", 0.4381, 0.2091, 0.6658], ["O", 0.2979, 0.5953, 0.5804], ["Si", 0.7544, 0.236, 0.5389], ["O", 0.211, 0.0483, 0.912], ["O", 0.3181, 0.7662, 0.7484], ["O", 0.1072, 0.2511, 0.6056], ["O", 0.4358, 0.5158, 0.9524], ["Si", 0.9576, 0.3662, 0.5253], ["Si", 0.5047, 0.3632, 0.7996], ["Si", 0.3396, 0.706, 0.5963], ["Si", 0.6024, 0.2958, 0.7255], ["Si", 0.3241, 0.8753, 0.8358], ["O", 0.3692, 0.8811, 0.4769], ["Si", 0.8016, 0.5501, 0.8865], ["O", 0.8093, 0.8042, 0.8399], ["O", 0.3921, 0.7885, 0.5675], ["Si", 0.2364, 0.513, 0.5532], ["O", 0.1602, 0.907, 0.667], ["Si", 0.6015, 0.5726, 0.8347], ["N", 0.5763, 0.673, 0.5297], ["O", 0.8654, 0.8283, 0.7722], ["O", 0.8247, 0.4879, 0.929], ["O", 0.6839, 0.8119, 0.719], ["Si", 0.8066, 0.1855, 0.7422], ["O", 0.883, 0.0073, 0.9661], ["N", 0.9508, 0.0451, 0.9048], ["O", 0.977, 0.4028, 0.7955], ["Si", 0.2101, 0.2119, 0.6912], ["O", 0.9464, 0.0262, 0.6647], ["Si", 0.3566, 0.8716, 0.7246], ["O", 0.7037, 0.6358, 0.5864], ["Si", 0.7935, 0.7816, 0.8836], ["O", 0.7314, 0.6781, 0.6603], ["Si", 0.3913, 0.6697, 0.8538], ["Si", 0.4337, 0.9611, 0.5038], ["O", 0.4923, 0.2822, 0.8347], ["N", 0.7184, 0.0639, 0.9261], ["O", 0.3114, 0.4135, 0.7093], ["Si", 0.5463, 0.0137, 0.64], ["O", 0.0709, 0.3111, 0.5361], ["N", 0.7965, 0.4407, 0.7736], ["Si", 0.9166, 0.1111, 0.634], ["Si", 0.3641, 0.4116, 0.9411], ["Si", 0.1486, 0.5662, 0.9426], ["Si", 0.1452, 0.9663, 0.7069], ["N", 0.6489, 0.2574, 0.5705], ["O", 0.0357, 0.5837, 0.4778], ["Si", 0.3692, 0.3833, 0.5024], ["N", 0.0312, 0.9278, 0.7296], ["O", 0.8944, 0.2784, 0.7365], ["O", 0.8708, 0.8647, 0.7025], ["O", 0.1638, 0.569, 0.7181], ["O", 0.6727, 0.6043, 0.7995], ["N", 0.9324, 0.9303, 0.5393], ["N", 0.1519, 0.6344, 0.9845], ["N", 0.4764, 0.2665, 0.7088], ["O", 0.3153, 0.4921, 0.5176], ["Si", 0.2881, 0.5391, 0.714], ["O", 0.2237, 0.3931, 0.571], ["O", 0.4989, 0.7082, 0.7747], ["O", 0.4731, 0.3481, 0.5257], ["Si", 0.6598, 0.581, 0.5492], ["Si", 0.0811, 0.2488, 0.9199], ["O", 0.835, 0.8746, 0.9104], ["O", 0.8416, 0.4299, 0.6731], ["Si", 0.1635, 0.2768, 0.5657], ["O", 0.3364, 0.648, 0.8139], ["O", 0.9801, 0.4778, 0.7299], ["O", 0.8748, 0.6062, 0.7931], ["N", 0.4878, 0.8939, 0.7394], ["N", 0.3236, 0.7792, 0.8695], ["Si", 0.0512, 0.9934, 0.5274], ["Si", 0.6246, 0.2258, 0.6159], ["O", 0.6153, 0.464, 0.5551], ["Si", 0.4444, 0.268, 0.8757], ["O", 0.7008, 0.1389, 0.8538], ["O", 0.0801, 0.0158, 0.8421], ["O", 0.9068, 0.1316, 0.8389], ["Si", 0.4801, 0.201, 0.9486], ["O", 0.1302, 0.58, 0.5424], ["Si", 0.6538, 0.1359, 0.8951], ["O", 0.7763, 0.1797, 0.7861], ["Si", 0.8855, 0.0575, 0.5529], ["O", 0.0767, 0.9787, 0.4835], ["O", 0.7899, 0.1146, 0.5288], ["O", 0.1667, 0.6417, 0.9056], ["O", 0.7538, 0.8156, 0.5314], ["Si", 0.5973, 0.6819, 0.892], ["Si", 0.6723, 0.6943, 0.7002], ["O", 0.458, 0.0823, 0.6623], ["Si", 0.413, 0.624, 0.9299], ["O", 0.31, 0.219, 0.6615], ["Si", 0.9462, 0.8163, 0.7364], ["O", 0.7307, 0.5738, 0.5091], ["Si", 0.0367, 0.5849, 0.7155], ["O", 0.8643, 0.564, 0.6192], ["O", 0.8638, 0.3021, 0.5468], ["N", 0.5277, 0.6898, 0.9321], ["Si", 0.5697, 0.853, 0.7039], ["O", 0.5635, 0.167, 0.9812], ["Si", 0.765, 0.57, 0.7707], ["Si", 0.5965, 0.3457, 0.5375], ["N", 0.5386, 0.8939, 0.5286], ["Si", 0.8804, 0.8201, 0.5194], ["N", 0.6835, 0.2985, 0.5045], ["N", 0.6684, 0.5697, 0.8778], ["O", 0.1262, 0.2991, 0.6769], ["O", 0.0721, 0.1936, 0.879], ["Si", 0.0137, 0.5944, 0.5222], ["N", 0.8583, 0.0801, 0.597], ["N", 0.2752, 0.2214, 0.7342], ["N", 0.2672, 0.969, 0.7313], ["Si", 0.4193, 0.709, 0.6698], ["O", 0.345, 0.1874, 0.8748], ["O", 0.2989, 0.9978, 0.8482], ["Si", 0.6302, 0.6306, 0.4874], ["O", 0.0119, 0.4185, 0.6318], ["O", 0.2838, 0.2894, 0.4989], ["O", 0.2758, 0.9813, 0.6121], ["O", 0.2096, 0.249, 0.9263], ["N", 0.2401, 0.4648, 0.9495], ["O", 0.3988, 0.4021, 0.4576], ["O", 0.5071, 0.2612, 0.6317], ["Si", 0.7423, 0.5947, 0.6265], ["O", 0.6506, 0.7562, 0.4743], ["O", 0.6502, 0.3942, 0.7018], ["O", 0.2, 0.0887, 0.789], ["O", 0.8828, 0.8484, 0.4724], ["Si", 0.4541, 0.9005, 0.5671], ["O", 0.8445, 0.671, 0.8957], ["O", 0.0125, 0.3544, 0.9149], ["O", 0.7117, 0.2842, 0.6428], ["Si", 0.1916, 0.9997, 0.8214], ["Si", 0.0034, 0.0947, 0.8651], ["O", 0.3736, 0.5863, 0.888], ["O", 0.5303, 0.4737, 0.8199], ["O", 0.5796, 0.5606, 0.4567], ["Si", 0.9122, 0.3947, 0.7554], ["O", 0.6968, 0.6496, 0.9881], ["O", 0.7286, 0.6141, 0.7296], ["O", 0.9433, 0.3671, 0.4799], ["O", 0.669, 0.7864, 0.8924], ["O", 0.9995, 0.7003, 0.7327], ["O", 0.2334, 0.1634, 0.5634], ["O", 0.9964, 0.5878, 0.6726], ["O", 0.9505, 0.4912, 0.538], ["O", 0.6745, 0.4906, 0.6376], ["O", 0.4777, 0.0584, 0.4805], ["O", 0.6475, 0.847, 0.7933], ["Si", 0.1955, 0.9485, 0.9399], ["Si", 0.9444, 0.4388, 0.9383], ["Si", 0.7925, 0.1083, 0.8221], ["O", 0.6934, 0.2048, 0.7215], ["O", 0.7815, 0.9874, 0.811], ["N", 0.0268, 0.1857, 0.9583], ["Si", 0.3762, 0.6727, 0.7718], ["Si", 0.3677, 0.3182, 0.7334], ["N", 0.5441, 0.2057, 0.9044], ["O", 0.3411, 0.6126, 0.6824], ["O", 0.2918, 0.9322, 0.9677], ["O", 0.2468, 0.7733, 0.6174], ["O", 0.592, 0.325, 0.7697], ["Si", 0.0495, 0.301, 0.6409], ["N", 0.5388, 0.7217, 0.6908], ["Si", 0.9962, 0.0587, 0.9503], ["O", 0.4015, 0.3701, 0.8985], ["O", 0.9484, 0.7094, 0.5276], ["O", 0.1566, 0.9727, 0.5517], ["Si", 0.2333, 0.0972, 0.7454]]}, "definitions": "The barrier for holes is the channel's valence edge less the insulator's, and that for electrons is the insulator's conduction edge less the channel's. By our own rule, the glass's valence edge passes over one filled level for every 20 anions, which in oxides usually puts it 0.2 to 0.7 eV under the highest, and with nitrogen can put it further. Its conduction edge passes over up to as many empty levels that are spread over fewer than ten atoms.", "notes_on_the_results": {"caveats": ["The channel has next to no gap in this calculation, and any that the real one has would lower the barrier for electrons."]}, "run_times": ["r²SCAN and HSE06 on the channel's crystal in our DFT code (8 atoms): 296 s on 16 vCPUs (Intel Xeon).", "melt, quench and vibrations of the glass with PET-MAD, 6 runs (121 atoms): 1,526 to 1,768 s each on 4 vCPUs (Intel Xeon).", "r²SCAN relaxation of the glass in our DFT code, 6 runs (121 atoms): 119 to 493 s each on 16 vCPUs (AMD EPYC, Intel Xeon).", "levels of the glass in our DFT code, once with HSE06 and twice with dielectric-dependent PBE0, 6 runs (121 atoms): 172 to 542 s each on 16 vCPUs (AMD EPYC, Intel Xeon).", "melt and quench of the insulator on the channel with PET-MAD, 10 runs (293 atoms): 607 to 1,391 s each on 16 vCPUs (AMD EPYC, Intel Xeon).", "r²SCAN relaxation of the stack in our DFT code, 10 runs (293 atoms): 270 to 1,238 s each on 16 vCPUs (AMD EPYC, Intel Xeon)."]}